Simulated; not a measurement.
{"formula": "Tl2PbCuCl6", "space_group": "I4mm", "property": "band gap", "method": {"name": "HSE06, without phonons or spin–orbit coupling", "program": "dft", "known_error": "We have no test on such magnets, and in our tests on 44 magnetic insulators of 3d metals HSE06 missed the measured gap by 0.7 eV on average."}, "notes": ["Whether the gap is direct is judged in the zone of the magnetic cell, which is twice as large as the crystal's primitive cell and folds its bands.", "Spin–orbit coupling, which is left out, may narrow or close this gap.", "In our tests on 186 insulators with lead, it took 0.3 eV off the gap in the median, and up to 1.4.", "HSE06 with spin–orbit coupling isn't set up here for magnets.", "The remaining notes are on the crystal's structure and ground state.", "r²SCAN binds monovalent Cu in halides too weakly against divalent Cu and the metal, by 0.3 to 0.5 eV for each Cu atom in our tests against measurement. So it makes the real CuCl, CuBr and CuI unstable, and halides with less Cu too stable.", "Without a U, r²SCAN+rVV10 can turn an insulating oxide or halide with moments into a metal.", "r²SCAN+rVV10 can give a metal moments that are too large, or that the real one lacks, and can choose the wrong order."], "structure": {"cell": {"a": 7.264, "c": 10.206}, "sites": [["Tl", "4b", 0, 0.5, 0], ["Pb", "2a", 0, 0, 0.2265], ["Cu", "2a", 0, 0, 0.7253], ["Cl", "2a", 0, 0, 0.492], ["Cl", "2a", 0, 0, 0.9577], ["Cl", "8c", 0.2345, 0.2345, 0.7216]], "relaxed_in": "r²SCAN+rVV10", "starting_structure": "a calculated one from the Alexandria database"}, "values": {"band_gap_eV": 0.22, "gap_type": "indirect", "least_direct_gap_eV": 0.45, "band_gap_with_spin_orbit_eV": null, "sizes_of_the_largest_moments_within_atomic_spheres_μB": {"Cu": 0.64}}, "ground_state": {"method": "r²SCAN+rVV10", "program": "dft", "energy_above_hull_meV_per_atom": 69, "band_gap_eV": 0.0, "band_gap_with_spin_orbit_eV": 0.0, "magnetic_order": "antiferromagnetic"}, "run_times": {"this_property": ["HSE06 single point with band energies, 2 runs (20 atoms, 32 k-points, spin-polarised): 51 s (bands at 3 k-points) and 65 s (bands at 1 k-point) on 32 vCPUs.", "PBEsol+U single point (20 atoms, 4 k-points, spin-polarised): 7 s on 4 vCPUs (AMD EPYC).", "HSE06 single point (20 atoms, 32 k-points, spin-polarised): 39 s on 32 vCPUs (AMD EPYC).", "Together these used 83 vCPU-minutes."]}}